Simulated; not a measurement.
{"title": "The residual resistivity of NiSi (MnP type) with Ni on sites of Si, 6.2 for each 100 of all its sites, which is 12% of its Si sites", "composition, at.%": {"Ni": 56.2, "Si": 43.8}, "the perfect crystal": "NiSi (MnP type), Pnma (62)", "series": ["The residual resistivity of NiSi (MnP type) with Ni on sites of Si", "The residual resistivity of NiSi (MnP type) with defects, about 6 for each 100 of all the crystal's sites", "The residual resistivity of silicides with the other element on sites of Si, about 6 for each 100 of all the crystal's sites"], "method": "The Kubo–Greenwood formula, summed by our own script on the levels and velocities of plane-wave PAW DFT in VASP 6.6.1, in r²SCAN, PBEsol and LDA, all on structures that PBEsol relaxed at 400 eV on 2×2×2 k-points. Each method has one self-consistent run on each cell, on 8 other inequivalent k-points, at 400 eV, with a Gaussian smearing of 0.1 eV and the PBE PAW datasets Si and Ni. These cells have no spin, since PBEsol, begun with parallel moments, had kept none over 0.15 μB by the end of its relaxation, though its iterations can lose weak ones. A periodic cell conducts perfectly by itself, so each one's conductivity, as a mean over directions, was summed with an added scattering rate η of 0.1 to 0.5 eV (a Lorentzian's half width), and fitted to 1/(ρ + aη) + cη. The result is the cells' mean ρ, and the extrapolation is our own. The atoms are at rest, so it leaves out phonons, as well as grain boundaries, surfaces, spin–orbit coupling and localisation beyond the cell.", "structures found by": "Three supercells of different shapes each had 96 Ni and 96 Si sites. In each, 12 random Si atoms were replaced by Ni. Each cell was shaken and relaxed on the learned potential PET-MAD, and PBEsol then relaxed its atoms and its cell. The disorder is frozen in, and wasn't annealed. We didn't calculate whether the crystal would hold so much, or would hold it in this form, so a real film may instead have other defects, clusters or a second phase.", "our tests": "We compared about 680 of our results with about 3 defects for each 100 sites, in PBEsol, with the dilute limit by another method and program, which they needn't match exactly. In hosts with ample carriers, about 530 defects with no spin gave a median of 0.99 times that limit, with four fifths between 0.78 and 1.22 times, and all between 0.3 and 2.5. Another 70 weak scatterers, whose limit is under 5 µΩ·cm, gave 0.8 to 2.3 times, and 34 that were run with spin 0.2 to 1.9. In semimetals and other hosts with few carriers, 46 gave 0.1 to 3.3 times. That leaves out the cases that we call unresolved and ten whose guests lay in another place, and no larger amount was compared. The functionals share these errors, so their spread is no bound on them.", "lab check": "This method narrowly passed its lab check on crystals. r²SCAN (or PBEsol, for three with moments) was off by a factor of 1.32 on average, where our limit for passing is 1.35, against the measured residual resistivities of 21 crystals with 2 to 26% of vacancies or solutes. It gave 0.6 to 1.3 times the measured value, but 3.5 times for one nitride whose perfect crystal is unstable. It put in the right order all ten pairs that differ only in amount, and whose measured values differ by over 20%. None had interstitials or exchanged atoms, and none was of NiAl, TiN, Ru, Mo, Rh or Ir.", "doubts": ["Some of these results are doubtful; see the notes after them."], "results": {"r²SCAN": {"the residual resistivity, in µΩ·cm": 93.4, "the same from each cell alone, µΩ·cm": [92.8, 85.8, 102], "the same from η of 0.2 to 0.6 eV, µΩ·cm": 97.6, "the same for the perfect crystal, which should give zero, µΩ·cm": 0.9, "states at the Fermi level, per eV and atom": 0.36, "the perfect crystal's states there": 0.26}, "PBEsol": {"the residual resistivity, in µΩ·cm": 89.4, "the same from each cell alone, µΩ·cm": [88.8, 81.7, 97.7], "the same from η of 0.2 to 0.6 eV, µΩ·cm": 93.5, "the same for the perfect crystal, which should give zero, µΩ·cm": 1.0, "states at the Fermi level, per eV and atom": 0.38, "the perfect crystal's states there": 0.27}, "LDA": {"the residual resistivity, in µΩ·cm": 88.4, "the same from each cell alone, µΩ·cm": [88.2, 80.6, 96.4], "the same from η of 0.2 to 0.6 eV, µΩ·cm": 92.3, "the same for the perfect crystal, which should give zero, µΩ·cm": 0.9, "states at the Fermi level, per eV and atom": 0.38, "the perfect crystal's states there": 0.27}}, "the methods' range, as % of their mean": 6, "the resistivity over the number of defects for each 100 of all the sites, µΩ·cm": {"r²SCAN": 15, "PBEsol": 14, "LDA": 14}, "each element's rough share of the states at the Fermi level within the atoms' spheres, in r²SCAN, %": {"Ni": 89, "Si": 11}, "the relaxed cells, in PBEsol": {"density, g/cm³": 6.47, "the perfect crystal's density, g/cm³": 6.09, "swelling over the perfect crystal with as many sites, % by volume (unsure by 0.5 points or more)": -1.8, "the largest principal strain of any cell against the perfect crystal, at equal volumes, % (unsure by up to 2 points)": 12.5, "rms move of the atoms from their sites, Å": 0.24, "shortest and typical distance from an atom of the first element to the nearest of the second, Å": {"Si–Si": [2.38, 2.57], "Si–Ni": [2.13, 2.26], "Ni–Ni": [2.25, 2.5]}}, "the first cell": {"vectors, Å": [[0.005, 5.719, -11.776], [-10.938, -5.759, -5.904], [-10.944, 5.761, 5.914]], "atoms, Å": [["Si", -15.28, 0.71, -5.58], ["Si", -14.54, 2.13, -2.61], ["Si", -11.95, 2.35, -0.56], ["Si", -12.55, 0.64, -3.39], ["Si", -15.35, 0.52, 0.32], ["Si", -12.01, 8.14, -6.22], ["Si", -12.73, 6.74, -9.14], ["Si", -14.54, 5.16, -8.42], ["Si", -11.95, 5.17, -6.24], ["Si", -12.59, 3.65, -9.21], ["Si", -15.28, 3.58, -5.49], ["Si", -14.7, 5.13, -2.61], ["Si", -12.59, 3.83, -3.27], ["Si", -15.48, 3.38, 0.35], ["Si", -3.86, -0.79, -2.61], ["Si", -12.69, 3.73, 2.64], ["Si", -15.4, 6.47, -5.49], ["Si", -3.75, 2.04, -8.48], ["Si", -12.11, 7.57, -0.44], ["Si", -9.95, -2.47, -5.58], ["Si", -9.2, -0.83, -2.57], ["Si", -6.56, 5.0, -12.12], ["Si", -7.33, -2.46, -3.2], ["Si", -9.89, 0.59, -11.39], ["Si", -9.23, 2.13, -8.37], ["Si", -6.52, 2.16, -6.19], ["Si", -7.23, 0.61, -9.18], ["Si", -9.93, 0.59, -5.5], ["Si", -9.07, 2.31, -2.72], ["Si", -6.54, 2.23, -0.42], ["Si", -7.24, 0.69, -3.41], ["Si", -9.92, 0.85, 0.32], ["Si", -9.22, 8.03, -8.55], ["Si", -7.2, 6.57, -9.17], ["Si", -9.91, 3.59, -11.33], ["Si", -9.25, 5.12, -8.43], ["Si", -6.46, 5.23, -6.25], ["Si", -7.24, 3.59, -9.13], ["Si", -9.88, 3.7, -5.51], ["Si", -9.02, 5.08, -2.74], ["Si", -6.46, 5.05, -0.44], ["Si", -10.04, 3.77, 0.22], ["Si", -9.14, 5.17, 3.17], ["Si", -17.54, 4.14, -11.45], ["Si", -7.19, 3.84, 2.5], ["Si", -9.99, 6.69, -5.56], ["Si", -9.09, 8.14, -2.67], ["Si", -17.4, 2.2, -6.22], ["Si", -7.11, 6.74, -3.45], ["Si", -10.0, 6.37, 0.2], ["Si", -20.09, 1.93, -2.67], ["Si", -17.39, 1.85, -0.44], ["Si", -10.07, 9.58, -5.61], ["Si", -20.14, 5.05, -8.32], ["Si", -17.37, 4.87, -6.21], ["Si", -4.65, 0.59, -5.36], ["Si", -3.73, 1.96, -2.63], ["Si", -4.61, 0.73, 0.41], ["Si", -14.77, 2.25, -14.28], ["Si", -11.85, 2.09, -12.08], ["Si", -12.69, 0.67, -15.09], ["Si", -4.51, 3.54, -11.41], ["Si", -3.75, 4.99, -8.4], ["Si", -12.03, -0.84, -12.1], ["Si", -1.76, 3.56, -9.15], ["Si", -4.54, 3.65, -5.44], ["Si", -14.68, -0.75, -8.47], ["Si", -11.92, -1.04, -6.31], ["Si", -12.66, -2.38, -9.21], ["Si", -15.41, -2.17, -5.6], ["Si", -14.61, -0.85, -2.6], ["Si", -11.83, 5.06, -12.16], ["Si", -12.59, -2.32, -3.32], ["Si", -15.37, 1.09, -11.47], ["Si", -14.55, 2.14, -8.46], ["Si", -11.86, 2.12, -6.28], ["Si", -12.62, 0.64, -9.17], ["Si", -10.09, -5.02, -5.6], ["Si", -6.51, 2.08, -12.1], ["Si", -18.13, 6.31, -9.05], ["Si", -10.07, -2.32, -11.35], ["Si", -9.18, -0.89, -8.46], ["Si", -6.55, -0.9, -6.28], ["Si", -18.08, 3.27, -3.33], ["Ni", -16.12, 0.66, -1.86], ["Ni", -13.56, 2.2, -4.76], ["Ni", -10.93, 2.2, -4.12], ["Ni", -13.54, 0.63, -1.18], ["Ni", -16.34, 6.44, -7.61], ["Ni", -13.61, 2.16, 0.89], ["Ni", -10.97, 2.29, 1.74], ["Ni", -13.61, 6.64, -6.95], ["Ni", -14.57, 8.21, -8.7], ["Ni", -16.12, 3.61, -7.63], ["Ni", -13.51, 5.14, -10.6], ["Ni", -10.95, 5.18, -9.94], ["Ni", -13.52, 3.6, -7.01], ["Ni", -15.34, 3.73, -11.6], ["Ni", -16.36, 3.46, -1.84], ["Ni", -13.72, 5.07, -4.83], ["Ni", -10.88, 5.16, -4.13], ["Ni", -13.76, 3.67, -1.19], ["Ni", -11.94, 5.2, -0.45], ["Ni", -5.56, 3.56, -13.54], ["Ni", -13.94, 4.82, 1.07], ["Ni", -10.94, 5.03, 1.83], ["Ni", -13.69, 9.51, -6.86], ["Ni", -0.98, 5.16, -11.96], ["Ni", -5.57, 0.68, -7.65], ["Ni", -13.74, 7.92, -4.72], ["Ni", -10.97, 8.08, -4.08], ["Ni", -14.02, 6.45, -0.92], ["Ni", -12.73, 6.35, -2.94], ["Ni", -10.84, 3.52, -13.54], ["Ni", -8.27, -0.93, -4.76], ["Ni", -5.68, -0.99, -4.04], ["Ni", -8.18, 3.55, -12.79], ["Ni", -10.88, 0.57, -7.68], ["Ni", -8.25, 2.13, -10.58], ["Ni", -5.56, 2.12, -9.9], ["Ni", -8.19, 0.62, -7.0], ["Ni", -10.82, 0.78, -1.88], ["Ni", -8.34, 2.09, -4.88], ["Ni", -5.53, 2.14, -4.03], ["Ni", -8.21, 0.76, -1.18], ["Ni", -10.94, 6.65, -7.72], ["Ni", -8.26, 2.28, 1.09], ["Ni", -5.56, 2.26, 1.82], ["Ni", -8.28, 6.61, -7.09], ["Ni", -6.39, 7.74, -6.12], ["Ni", -10.91, 3.65, -7.71], ["Ni", -8.26, 5.07, -10.6], ["Ni", -5.57, 4.98, -9.92], ["Ni", -8.17, 3.66, -6.98], ["Ni", -10.74, 3.67, -1.99], ["Ni", -8.28, 5.34, -4.93], ["Ni", -5.39, 5.29, -4.12], ["Ni", -8.21, 3.64, -1.09], ["Ni", -7.25, 3.77, -3.36], ["Ni", -10.85, 9.44, -7.79], ["Ni", -8.27, 5.09, 0.96], ["Ni", -16.3, -0.7, -4.15], ["Ni", -8.22, 9.46, -7.1], ["Ni", -10.57, 6.61, -1.98], ["Ni", -8.38, 8.17, -4.85], ["Ni", -16.31, 2.36, -9.81], ["Ni", -8.09, 6.58, -1.22], ["Ni", -10.85, 6.43, 3.99], ["Ni", -19.29, 2.04, -4.85], ["Ni", -16.25, 2.1, -4.1], ["Ni", -19.17, 0.55, -0.98], ["Ni", -18.14, 0.68, -3.16], ["Ni", -10.99, 9.23, -1.71], ["Ni", -19.39, 5.11, -10.59], ["Ni", -16.31, 5.1, -9.75], ["Ni", -19.25, 3.58, -6.8], ["Ni", -18.18, 3.78, -8.98], ["Ni", -5.57, 0.69, -1.84], ["Ni", -2.89, 2.12, -4.79], ["Ni", -0.09, 1.93, -4.11], ["Ni", -2.92, 0.65, -0.99], ["Ni", -11.91, -3.69, -6.14], ["Ni", -1.94, 0.46, -3.17], ["Ni", -5.35, 6.43, -7.83], ["Ni", -13.86, -3.63, -4.72], ["Ni", -10.92, -3.71, -3.89], ["Ni", -13.63, 0.77, -12.88], ["Ni", -5.48, 3.6, -7.65], ["Ni", -2.95, 5.03, -10.55], ["Ni", -10.93, -0.72, -15.65], ["Ni", -2.79, 3.49, -6.96], ["Ni", -5.36, 3.53, -1.86], ["Ni", -13.74, -0.71, -10.64], ["Ni", -11.0, -0.81, -9.92], ["Ni", -13.71, -2.28, -7.07], ["Ni", -16.52, 3.71, -13.69], ["Ni", -13.62, -0.86, -4.8], ["Ni", -10.91, -0.93, -4.09], ["Ni", -13.39, 3.54, -12.93], ["Ni", -16.36, 0.79, -7.75], ["Ni", -13.55, 2.15, -10.61], ["Ni", -10.91, 2.07, -9.9], ["Ni", -13.52, 0.63, -6.99], ["Ni", -11.01, 0.6, -13.49], ["Ni", -8.16, -3.76, -4.89], ["Ni", -16.54, 1.99, 1.78], ["Ni", -8.05, 0.51, -12.66], ["Ni", -9.02, 1.8, -14.36], ["Ni", -10.8, -2.34, -7.84], ["Ni", -8.2, -0.92, -10.56], ["Ni", -16.46, 4.94, -4.03], ["Ni", -8.17, -2.38, -7.05]]}, "notes_on_the_results": {"doubts": ["In the relaxation up to 8 of a cell's atoms on sites moved by over 0.6 Å, so many of its defects may have changed their form, and the name says only how they began.", "A cell changed its shape by 12%, which a film's surroundings might not allow. So it may no longer have the named structure.", "A relaxation stopped early, with forces of up to 0.19 eV/Å and pressures of up to 0.2 GPa."]}, "run_times": ["relaxations with the learned potential PET-MAD, and not DFT, 4 runs (192 atoms): 35 to 1,556 s each on 4 vCPUs (AMD EPYC).", "PBEsol test for moments, in VASP, 4 runs (192 atoms): 892 to 2,995 s each on 32 vCPUs (AMD EPYC).", "PBEsol relaxation, in VASP, 10 runs (192 atoms): 514 to 5,671 s each on 32 vCPUs (AMD EPYC, Intel Xeon).", "r²SCAN single point with optical matrix elements, in VASP, 6 runs (192 atoms): 1,381 to 4,407 s each on 32 vCPUs (AMD EPYC, Intel Xeon).", "PBEsol single point with optical matrix elements, in VASP, 6 runs (192 atoms): 1,241 to 3,112 s each on 32 vCPUs (AMD EPYC, Intel Xeon).", "LDA single point with optical matrix elements, in VASP, 6 runs (192 atoms): 884 to 2,930 s each on 32 vCPUs (AMD EPYC, Intel Xeon)."]}